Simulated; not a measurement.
{"formula": "Sr6CoRu2O12", "space_group": "C2/m", "property": "lattice thermal conductivity", "of": {"temperature_K": 600}, "method": {"name": "the phonons' Boltzmann equation with three-phonon, four-phonon and isotope scattering but none by spins, and wave-like tunnelling between branches, on forces from r²SCAN+U", "program": "The DFT code, phono3py 4.13 and FourPhonon 1.3, with our own scripts for the force constants", "known_error": "In our test of r²SCAN near 300 K on 7 crystals with such strongly damped phonons, it was typically a factor of 1.4 from the measured value, and mostly too low. None of those was a metal or a magnet, or held hydrogen."}, "notes": ["The crystal is taken as perfectly ordered, and any mixing of its elements on one kind of site, as in a solid solution, would usually lower the conductivity, and greatly if their masses differ widely.", "The conductivity is a mean over directions, for the perfect lattice as it is at 0 K, whether or not that survives to this temperature.", "The force constants were fitted to the forces in 36 randomly displaced supercells, with Born charges found by perturbation theory with PBEsol+U, on the crystal as relaxed in that, with a U of 3.32 eV on Co and 3.5 eV on Ru.", "The forces are those of the antiferromagnetic state that was calculated, at 0 K. Heat that the spins carry is left out, and so is their scattering of phonons. That scattering would lower the lattice's part, above all where the spins are disordered. In our test at 300 K, MnF₂, MnO and MnTe, and NiO and Fe₂O₃ with a U, came out at 0.7 to 1.4 times their measured conductivities, but Cr₂O₃ at 3.4 times.", "The strongest bonds set the cubic forces' share, which says little of a loosely held atom.", "The carriers' medians are weighted by the heat that each mode carries, and that of the free path needn't be the product of the other two. These medians follow whichever modes still carry the heat, so more scattering can raise them.", "Branches are counted from the lowest at each wavevector.", "The phonons' mesh has 294 wavevectors, and a listed mode's share of the heat is that of all its equivalent wavevectors together. The modes nearest Γ also stand for the longer waves that the mesh misses, so their shares, and those of the lowest frequencies, depend on the mesh. The four-phonon rates are sampled at random, so the lifetime and share of a mode that is scattered mostly that way can be far off.", "Tunnelling between branches is in the conductivity, and is left out of the shares of the heat and of the medians.", "This cell is nearly made up of copies of a smaller one, whose branches it folds together, so tunnelling's share isn't settled. In our test, on structures that a learned potential relaxed and with its forces, practically pure MgO, Si and AlN in cells of 16 to 64 atoms got 11 to 25% less conductivity than in their own cells, and up to 22% of it counted as tunnelling, against under 1%.", "An element's sites are numbered in the order in which the structure lists them.", "The heat capacity and the diffusivity too are the vibrations' alone.", "Wavevectors q are in the reciprocal axes of the conventional cell.", "The remaining notes are on the crystal's structure and ground state.", "r²SCAN+U can choose the wrong magnetic order, or give one to a crystal that really has none."], "caution": "Some of these results are doubtful; see the notes after them.", "values": {"conductivity_W_per_m_K": 1.7, "conductivity_by_axis_W_per_m_K": {"a": 1.7, "b": 1.8, "c": 1.7}, "isotopically_pure_conductivity_W_per_m_K": 1.7, "conductivity_in_100_nm_grains_W_per_m_K": 1.5, "conductivity_by_axis_within_one_100_nm_grain_W_per_m_K": {"a": 1.5, "b": 1.7, "c": 1.4}, "frequency_below_which_heat_is_carried_in_100_nm_grains_cm-1": {"50%": 62, "90%": 508}, "percent_of_heat_by_the_lowest_three_branches_in_100_nm_grains": 60, "lattice_thermal_diffusivity_mm2_per_s": 0.6, "isochoric_heat_capacity_MJ_per_m3_K": 2.85, "heat_carriers": {"median_free_path_nm": 11, "median_speed_km_per_s": 3.1, "median_lifetime_ps": 3.5, "percent_of_heat_capacity_that_carries_half_the_heat": 0.51}, "frequency_below_which_heat_is_carried_cm-1": {"50%": 54, "90%": 397}, "percent_of_heat_by_frequency_cm-1": {"0 to 100": 70, "100 to 200": 13, "200 to 300": 4, "300 to 400": 3, "400 to 500": 1, "500 to 600": 4, "over 600": 5}, "percent_of_heat_by_branch": {"1": 23, "2": 31, "3": 12, "4": 1, "5": 2, "6": 1, "7 to 63": 30}, "modes_that_carry_the_most_heat": [{"branch": 3, "at": "q = (1/3, 0, 0)", "equivalent_wavevectors": 2, "frequency_cm-1": 44, "speed_km_per_s": 5.8, "lifetime_ps": 7.9, "percent_of_heat": 3.8}, {"branch": 1, "at": "q = (0, 0, 1/7)", "equivalent_wavevectors": 2, "frequency_cm-1": 25, "speed_km_per_s": 3.2, "lifetime_ps": 23, "percent_of_heat": 3.4}, {"branch": 2, "at": "q = (0, 0, 1/7)", "equivalent_wavevectors": 2, "frequency_cm-1": 26, "speed_km_per_s": 3.3, "lifetime_ps": 21, "percent_of_heat": 3.3}, {"branch": 3, "at": "q = (0, 0, 1/7)", "equivalent_wavevectors": 2, "frequency_cm-1": 49, "speed_km_per_s": 6.3, "lifetime_ps": 5.6, "percent_of_heat": 3.2}, {"branch": 1, "at": "q = (0, 1/7, 0)", "equivalent_wavevectors": 2, "frequency_cm-1": 29, "speed_km_per_s": 3.3, "lifetime_ps": 14, "percent_of_heat": 2.8}, {"branch": 2, "at": "q = (1/3, 0, 0)", "equivalent_wavevectors": 2, "frequency_cm-1": 26, "speed_km_per_s": 3.4, "lifetime_ps": 17, "percent_of_heat": 2.8}, {"branch": 3, "at": "q = (1/3, 0, −1/7)", "equivalent_wavevectors": 2, "frequency_cm-1": 49, "speed_km_per_s": 5.9, "lifetime_ps": 5.1, "percent_of_heat": 2.6}, {"branch": 2, "at": "q = (1/3, 0, −1/7)", "equivalent_wavevectors": 2, "frequency_cm-1": 28, "speed_km_per_s": 3.4, "lifetime_ps": 15, "percent_of_heat": 2.5}], "heat_capacity_weighted_anharmonic_linewidth_percent_of_frequency": 7.6, "that_linewidth_without_four_phonon_scattering_percent": 4.9, "cubic_forces_at_classical_thermal_displacements_percent_of_harmonic": 22, "four_phonon_percent_of_heat_carrying_phonons_scattering": 23, "tunnelling_percent_of_conductivity": null}, "structure": {"cell": {"a": 16.597, "b": 5.543, "c": 6.872, "beta": 113.74}, "sites": [["Sr", "4i", 0.1128, 0, 0.7102], ["Sr", "4i", 0.208, 0, 0.2898], ["Sr", "4i", 0.4515, 0, 0.7124], ["Co", "2a", 0, 0, 0], ["Ru", "4i", 0.3337, 0, 0.0008], ["O", "4e", 0.25, 0.25, 0], ["O", "4i", 0.0559, 0, 0.3296], ["O", "4i", 0.2806, 0, 0.6825], ["O", "4i", 0.3858, 0, 0.3172], ["O", "8j", 0.0865, 0.2584, -0.0001]], "relaxed_in": "r²SCAN+U (U = 2.3 eV on Co)", "starting_structure": "a guess, made by putting other elements into another crystal's structure, and relaxing or resizing it with learned potentials"}, "ground_state": {"method": "r²SCAN+U", "program": "dft", "energy_above_hull_meV_per_atom": 0, "magnetic_order": "antiferromagnetic"}, "notes_on_the_results": {"notes": ["The conductivity would be 35% higher without four-phonon scattering, and unchanged in the relaxation-time approximation.", "Our own correction for the longest sound waves, which phono3py's mesh samples poorly, gives 11% of the conductivity.", "The grains' walls are taken to scatter every phonon. The conductivity in grains includes 0.60 W/(m K) of tunnelling, which was calculated again with the walls' scattering added to the modes' widths. The values by axis within one grain include tunnelling.", "Tunnelling isn't calculated again for the mean values without four-phonon scattering and with one isotope of each element, but is held at 0.60 W/(m K).", "By the fitted force constants, the lowest optical mode at Γ is 79 cm⁻¹, with 56% of its kinetic energy on Sr (29% on Sr2 and 26% on Sr1) and 34% on O (10% on O4); and the lowest mode of the waves that double the cell, at the zone-boundary point q = (1, 0, 0), is 62 cm⁻¹, moving the atoms mostly along b, with 59% of its kinetic energy on Sr (41% on Sr3 and 14% on Sr1) and 35% on O (11% on O2 and 10% on O3). A mode can be low because its atoms are heavy, so these shares needn't show which atom is held most loosely.", "At 600 K its phonons are strongly damped. Heat then also shifts their frequencies, which is left out, and can change the value by a third or more.", "A separate calculation of its harmonic spectrum, by frozen waves, found no imaginary mode at its own wavevectors.", "The remaining notes are on the crystal's structure and ground state.", "The crystal has moments on Ru, which has no U, and in our tests on such compounds the gap in r²SCAN+U was typically a third of HSE06's.", "The ground state leaves out spin–orbit coupling, which is strong on Ru, and can change or remove the moments, and with them the order and any gap."]}, "run_times": {"this_property": ["Drawing of randomly displaced supercells: 3 s on 4 vCPUs (Intel Xeon).", "r²SCAN+U single point, 40 runs (spin-polarised): from 1.9 min (126 atoms, 4 k-points) to 22 min (210 atoms, 6 k-points) on 16 vCPUs, summing to 5.2 h.", "PBEsol+U single point, 4 runs (42 atoms, spin-polarised): from 14 s (24 k-points) to 50 s (120 k-points) on 16 vCPUs (AMD EPYC), summing to 1.9 min.", "PBEsol+U search for the lowest filling of the orbitals (42 atoms, 9 k-points, spin-polarised, light settings): 18 min on 4 vCPUs (AMD EPYC).", "PBEsol+U relaxation (42 atoms, 36 k-points, spin-polarised, 6 steps): 52 s on 16 vCPUs (AMD EPYC).", "PBEsol+U single point with band energies, 2 runs (42 atoms, 80 k-points, spin-polarised): 47 s (bands at 34 k-points) and 89 s (bands at 90 k-points) on 16 vCPUs (AMD EPYC).", "PBEsol+U DFPT permittivity and Born charges with their ground state (42 atoms, 36 k-points, further k-points of its own for the field's response, spin-polarised): 11 min on 16 vCPUs (Intel Xeon).", "phono3py and FourPhonon, phonon Boltzmann transport with three-phonon scattering and randomly sampled four-phonon processes, after a fit of force constants to given forces (21 atoms, 294 three-phonon q-points): 6.0 min on 16 vCPUs (Intel Xeon).", "Together these used 91 vCPU-hours."]}}